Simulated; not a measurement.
{"formula": "Mn2VAl", "space_group": "P4/mmm", "property": "electric field gradients and quadrupole couplings", "method": {"name": "r²SCAN", "program": "dft", "known_error": "In our tests on 74 crystals, none a known magnet or with a U, 83 quadrupole couplings lay typically 10% from the measured ones, but small ones can be far off, and in four salts with nearly degenerate d orbitals Fe's Mössbauer splittings were mostly 1.6 to 3 times too large."}, "notes": ["The gradients are for atoms at rest. Vzz is the tensor's principal value of largest size. A coupling is the size of eQVzz/h, for the isotope's tabulated quadrupole moment Q (Stone, IAEA, INDC(NDS)-0833, 2021).", "The gradients are those of the magnetic state, whose order, uneven filling of the orbitals or slight distortion can give a site a gradient or an asymmetry that the structure's symmetry forbids. Where it makes a site's atoms differ, the largest is given. An NQR line leaves out the hyperfine field of that order, which would split it.", "The remaining notes are on the crystal's structure and ground state.", "r²SCAN can give a metal moments that are too large, or that the real one lacks, and can choose the wrong order.", "r²SCAN's large moments on Mn made several metals' volumes over 5% too large in our tests."], "caution": "Some of these results are doubtful; see the notes after them.", "values": {"sites": {"Mn": {"Vzz_1e21_V_per_m2": -1.09, "asymmetry": 0.0, "isotope": "55Mn", "quadrupole_coupling_size_MHz": 8.67, "highest_NQR_line_MHz": 2.6}, "V": {"Vzz_1e21_V_per_m2": 1.49, "asymmetry": 0.0, "isotope": "51V", "quadrupole_coupling_size_MHz": 1.88, "highest_NQR_line_MHz": 0.402}, "Al": {"Vzz_1e21_V_per_m2": -1.08, "asymmetry": 0.0, "Vzz_axis": "along c (towards a neighbouring V)", "isotope": "27Al", "quadrupole_coupling_size_MHz": 3.84, "highest_NQR_line_MHz": 1.15}}}, "structure": {"cell": {"a": 3.08, "c": 5.907}, "sites": [["Mn", "2g", 0, 0, 0.2418], ["V", "1c", 0.5, 0.5, 0], ["Al", "1d", 0.5, 0.5, 0.5]], "relaxed_in": "r²SCAN", "starting_structure": "a calculated one from the Open Quantum Materials Database"}, "ground_state": {"method": "r²SCAN", "program": "dft", "energy_above_hull_meV_per_atom": 47, "magnetic_order": "ferrimagnetic"}, "notes_on_the_results": {"notes": ["By Löwdin's projections, Al's p orbital along the axis of Vzz holds 1.04 electrons, and the two across it 0.88 each on average. These counts move charge from anions to cations, so they compare only between sites with like neighbours, and to about 0.03 electron. In our tests an imbalance of under 0.2 electron followed the gradient poorly.", "At Mn and V, a coarser mesh of k-points may change the gradient by up to a quarter, or by 0.04 × 10²¹ V/m² where it is small.", "The remaining notes are on the crystal's structure and ground state.", "The crystal lies 47 meV per atom above another structure of this formula, one from the Materials Project in space group Fm-3m."]}, "run_times": {"this_property": ["r²SCAN single point with electric field gradients, 2 runs (4 atoms, spin-polarised): 18 s (6,760 k-points) and 42 s (17,576 k-points) on 16 vCPUs (AMD EPYC).", "r²SCAN single point (4 atoms, 3,600 k-points, spin-polarised): 46 s on 4 vCPUs (AMD EPYC).", "Together these used 19 vCPU-minutes."]}}